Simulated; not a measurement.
{"formula": "BiTaO4", "space_group": "P-1", "property": "Seebeck coefficient against doping and temperature", "of": {"carriers": "holes"}, "method": {"name": "Boltzmann equation at a constant relaxation time, on HSE06's bands with spin–orbit coupling, as our own script fitted them to its levels and r²SCAN's", "program": "The DFT code and BoltzTraP2 26.3.1"}, "notes": ["BoltzTraP2 interpolated the bands from 318 k-points that symmetry leaves distinct, and misses further points near the edges by about 1 meV.", "Each mass is that of one parabolic band with as many holes and the same conductivity or Seebeck coefficient.", "While one sign of carrier conducts, the coefficient depends on how the relaxation time changes with energy, and not on its length. The second set of values has scattering in proportion to the density of states, which in doped crystals missed measurements by more, nearly always falling short, and sometimes had the wrong sign.", "The highest power factor is sought among the dopings of 10¹⁷ to 10²¹ per cm³ that give the coefficient the carriers' own sign, and leave the Fermi level within 0.5 eV of the gap.", "Doping only moves the Fermi level in the static crystal's bands, which is crude at 10²¹ per cm³. Phonon drag and polarons are left out, and whether the crystal can be so doped or so heated isn't calculated.", "The remaining notes are on the crystal's structure and ground state.", "A real form can lie above another if it is made at high pressure or temperature. DFT can also misrank two forms, as r²SCAN puts rutile above anatase, and hcp Co above bcc.", "With spin–orbit coupling a gap in r²SCAN is usually too narrow, so it needn't be nearer the real one than the gap without."], "caution": "Some of these results are doubtful; see the notes after them.", "values": {"net_doping_per_cm3": [1e+18, 1e+19, 1e+20, 1e+21], "seebeck_coefficient_microvolt_per_K": {"300 K": [593, 395, 201, 42], "600 K": [663, 464, 267, 86], "900 K": [708, 510, 312, 126]}, "seebeck_coefficient_with_scattering_by_density_of_states_microvolt_per_K": {"300 K": [560, 363, 174, 5], "600 K": [627, 429, 231, 36], "900 K": [666, 467, 269, 72]}, "seebeck_coefficient_by_axis_microvolt_per_K": {"best conducting": {"300 K": [593, 396, 202, 43], "600 K": [662, 464, 267, 83], "900 K": [704, 506, 308, 118]}, "second": {"300 K": [592, 394, 199, 33], "600 K": [656, 458, 260, 76], "900 K": [702, 504, 307, 122]}, "third": {"300 K": [595, 397, 202, 113], "600 K": [723, 526, 334, 183], "900 K": [790, 592, 396, 207]}}, "conductivity_over_relaxation_time_1e18_per_ohm_m_s": {"300 K": [0.018, 0.18, 1.8, 13], "600 K": [0.015, 0.15, 1.4, 10], "900 K": [0.011, 0.11, 1.1, 8.1]}, "conductivity_over_relaxation_time_by_axis_1e18_per_ohm_m_s": {"best conducting": {"300 K": [0.036, 0.36, 3.5, 25], "600 K": [0.029, 0.29, 2.8, 20], "900 K": [0.021, 0.21, 2.0, 16]}, "second": {"300 K": [0.018, 0.18, 1.7, 11], "600 K": [0.013, 0.13, 1.3, 8.8], "900 K": [0.0097, 0.097, 0.94, 6.9]}, "third": {"300 K": [0.0016, 0.016, 0.15, 1.4], "600 K": [0.0016, 0.016, 0.16, 1.7], "900 K": [0.0017, 0.017, 0.17, 1.8]}}, "fermi_level_below_the_valence_band_top_eV": {"300 K": [-0.12, -0.06, 0.01, 0.14], "600 K": [-0.29, -0.18, -0.05, 0.12], "900 K": [-0.49, -0.31, -0.13, 0.08]}, "conductivity_mass_in_electron_masses": {"300 K": [1.5, 1.5, 1.6, 2.2], "600 K": [1.9, 1.9, 2.0, 2.8], "900 K": [2.6, 2.6, 2.7, 3.5]}, "seebeck_mass_in_electron_masses": {"300 K": [2.2, 2.2, 2.1, 1.4], "600 K": [1.9, 1.9, 1.8, 1.5], "900 K": [1.8, 1.8, 1.7, 1.6]}, "highest_power_factor_over_relaxation_time_1e10_W_per_m_K2_s": {"300 K": 7.4, "600 K": 12, "900 K": 15}, "doping_at_that_power_factor_per_cm3": {"300 K": 2e+20, "600 K": 3e+20, "900 K": 5e+20}, "seebeck_coefficient_at_that_power_factor_microvolt_per_K": {"300 K": 167, "600 K": 181, "900 K": 185}, "gap_of_these_bands_eV": 3.8}, "structure": {"cell": {"a": 5.59, "b": 7.694, "c": 7.805, "alpha": 102.68, "beta": 90.16, "gamma": 93.5}, "sites": [["Bi", "2i", 0.2136, 0.1664, 0.384], ["Bi", "2i", 0.2678, 0.1187, 0.8789], ["Ta", "2i", 0.2585, 0.675, 0.3097], ["Ta", "2i", 0.2752, 0.6568, 0.8083], ["O", "2i", 0.0449, 0.8479, 0.8551], ["O", "2i", 0.0629, 0.8928, 0.3271], ["O", "2i", 0.0575, 0.4556, 0.781], ["O", "2i", 0.2075, 0.6705, 0.5493], ["O", "2i", 0.3408, 0.6838, 0.0531], ["O", "2i", 0.4253, 0.4522, 0.2705], ["O", "2i", 0.4559, 0.1662, 0.6359], ["O", "2i", 0.4893, 0.1058, 0.1783]], "relaxed_in": "r²SCAN", "starting_structure": "a calculated one from the Materials Project"}, "ground_state": {"method": "r²SCAN", "program": "dft", "energy_above_hull_meV_per_atom": 9, "magnetic_order": "none"}, "notes_on_the_results": {"notes": ["The bands are r²SCAN's, corrected by a fit to HSE06's own levels at 37 k-points. Near the edges the fit misses a point that is left out of it by about 3 meV, on average.", "The bands have a gap of 3.80 eV, against a gap of 3.05 eV in r²SCAN with spin–orbit coupling.", "Within 0.3 eV of their top, the valence bands have maxima at the zone-boundary point k = (0, 0.5, 0) (one valley). Here k is in the reciprocal axes of the conventional cell. Valleys with a barrier of under 15 meV between them count as one.", "The values without an axis are for grains of all orientations side by side. In so low a symmetry the axes are the conductivity's principal ones, which are found anew at each doping and temperature. It can conduct under 5% as well along the third as it does at best, so the coefficient there is of little use.", "The remaining notes are on the crystal's structure and ground state.", "The crystal lies 9 meV per atom above another structure of this formula, a measured one (COD 1532721) in space group Pnna.", "Without spin–orbit coupling, a wide gap in r²SCAN of an oxide of Bi is typically within about 10% of the measured edge of absorption."], "on_the_method": {"known_error": "In our only tests with gaps over 1 eV in r²SCAN, on three oxides and TiCoSb, whose gaps reach 2.2 eV, it fell short of all 14 measured coefficients, typically by a third."}}, "run_times": {"this_property": ["r²SCAN+SOC single point with band energies, 9 runs (24 atoms, 36 k-points): from 25 s (bands at 4 k-points) to 65 s (bands at 61 k-points) on 16 vCPUs (AMD EPYC), summing to 6.9 min.", "Gaussian-process model of a hybrid's correction to the bands, 3 runs: 2 s each on 4 vCPUs (Intel Xeon), summing to 6 s.", "HSE06+SOC single point with band energies, 4 runs (24 atoms, 12 k-points, light settings): from 90 s (bands at 6 k-points) to 2.0 min (bands at 9 k-points) on 32 vCPUs (AMD EPYC), summing to 7.0 min.", "BoltzTraP2, band interpolation and Boltzmann transport (24 atoms, 13 bands, 318 irreducible k-points): 5 s on 4 vCPUs (Intel Xeon).", "BoltzTraP2, band interpolation and search for valleys (24 atoms, 13 bands, 318 irreducible k-points): 3 s on 4 vCPUs (Intel Xeon).", "Together these used 5.6 vCPU-hours."]}}